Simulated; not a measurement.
{"formula": "Na4PaU3S8", "space_group": "R-3m", "property": "electric field gradients and quadrupole couplings", "method": {"name": "r²SCAN", "program": "dft", "known_error": "In our tests on 74 crystals, none a known magnet or with a U, 83 quadrupole couplings lay typically 10% from the measured ones, but small ones can be far off, and in four salts with nearly degenerate d orbitals Fe's Mössbauer splittings were mostly 1.6 to 3 times too large."}, "notes": ["The gradients are for atoms at rest. Vzz is the tensor's principal value of largest size. A coupling is the size of eQVzz/h, for the isotope's tabulated quadrupole moment Q (Stone, IAEA, INDC(NDS)-0833, 2021). A site's number counts its element's sites in the structure's order.", "Spin–orbit coupling is left out, which can move the gradients at and beside Pa and U. In our tests it moved some heavy elements' by next to nothing, and Bi's in Bi₂Se₃ by over half.", "The gradients are those of the magnetic state, whose order, uneven filling of the orbitals or slight distortion can give a site a gradient or an asymmetry that the structure's symmetry forbids. Where it makes a site's atoms differ, the largest is given. An NQR line leaves out the hyperfine field of that order, which would split it.", "The remaining notes are on the crystal's structure and ground state.", "Few compounds of Pa have been made, so a missing competing phase is likelier than usual.", "A partly filled 5f shell has several states in r²SCAN, and a calculation can end in one that is up to 0.1 eV per atom above the lowest, with another gap and another ranking of the magnetic orders.", "The ground state's moments on protactinium and uranium are the spins alone, without the orbital moments that spin–orbit coupling brings. The real moments on protactinium and uranium, and their order, may be quite different, or they may vanish.", "r²SCAN puts the filled 5f levels of protactinium and uranium too high and the empty ones too low, which can close a gap.", "r²SCAN can give a metal moments that are too large, or that the real one lacks, and can choose the wrong order."], "caution": "Some of these results are doubtful; see the notes after them.", "structure": {"cell": {"a": 8.001, "c": 20.26}, "sites": [["Na", "3a", 0, 0, 0], ["Na", "9e", 0.5, 0, 0], ["Pa", "3b", 0, 0, 0.5], ["U", "9d", 0.5, 0, 0.5], ["S", "6c", 0, 0, 0.246], ["S", "18h", 0.1646, 0.8354, 0.5788]], "relaxed_in": "r²SCAN", "starting_structure": "a calculated one from the Alexandria database"}, "values": {"sites": {"Na1": {"Vzz_1e21_V_per_m2": -0.11, "asymmetry": 0.0, "Vzz_axis": "along c", "isotope": "23Na", "quadrupole_coupling_size_MHz": 0.282, "highest_NQR_line_MHz": 0.141}, "Na2": {"Vzz_1e21_V_per_m2": -0.13, "asymmetry": 0.53, "Vzz_axis": "along c", "isotope": "23Na", "quadrupole_coupling_size_MHz": 0.327, "highest_NQR_line_MHz": 0.171}, "Pa": {"Vzz_1e21_V_per_m2": null}, "U": {"Vzz_1e21_V_per_m2": null}, "S1": {"Vzz_1e21_V_per_m2": 0.02}, "S2": {"Vzz_1e21_V_per_m2": 0.22, "asymmetry": 0.13, "isotope": "33S", "quadrupole_coupling_size_MHz": 0.368, "highest_NQR_line_MHz": 0.185}}}, "ground_state": {"method": "r²SCAN", "program": "dft", "energy_above_hull_meV_per_atom": 17, "magnetic_order": "antiferromagnetic", "kind_of_order_is_decided_in_this_method": false}, "notes_on_the_results": {"notes": ["In 10²¹ V/m², Vzz comes out as −2.55 (asymmetry 0.00) at Pa and +5.72 (asymmetry 0.53) at U. That isn't given as a value, since the f shell may be partly filled, and this calculation can't be relied on for which of its orbitals are filled.", "At S1 and S2, a coarser mesh of k-points may change the gradient by up to a quarter, or by 0.04 × 10²¹ V/m² where it is small.", "At S1 the asymmetry comes out as 0.00, and 33S's coupling and highest NQR line as 0.035 and 0.017 MHz. Only Vzz is given as a value, and it shows only that the gradient is near zero, since in a metal so small a one may be mostly the k-mesh's noise.", "The remaining notes are on the crystal's structure and ground state.", "The magnetic order is undecided, since the lowest states are too close to rank with confidence.", "Spin–orbit coupling takes the ground state's density of states at the Fermi level from 0.39 to 0.48 per eV per atom."]}, "run_times": {"this_property": ["r²SCAN single point with electric field gradients, 2 runs (32 atoms, spin-polarised): 39 s (75 k-points) and 3.3 min (196 k-points) on 16 vCPUs."]}}